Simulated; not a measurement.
{"formula": "ScCu", "space_group": "Pm-3m", "property": "relaxed structure and ground state", "method": {"name": "vdW-DF3-opt2", "program": "VASP 6.6.1", "in_general": "The crystal is relaxed with density functional theory in VASP, a plane-wave PAW code, using vdW-DF3-opt2, a nonlocal van der Waals functional, with spin. DFT starts from a learned potential's guess (PET-MAD or PET-OMat) where that lies near the starting structure, and from the starting structure too where the guess goes far. A few collinear magnetic orders are tried wherever a moment survives, and the relaxation keeps the starting symmetry unless such an order lowers it. All this is at 0 K, for perfectly ordered crystals, without zero-point energy, spin–orbit coupling or a Hubbard U. VASP gives the energies, forces and stresses, and our own optimiser moves the atoms and the cell, with the stress corrected for the finite cutoff."}, "structure": {"cell": {"a": 3.227}, "sites": [["Sc", "1a", 0, 0, 0], ["Cu", "1b", 0.5, 0.5, 0.5]], "relaxed_in": "vdW-DF3-opt2", "starting_structure": "a measured one from the Crystallography Open Database", "before_relaxation": {"space_group": "Pm-3m", "cell": {"a": 3.256}, "sites": [["Sc", "1a", 0, 0, 0], ["Cu", "1b", 0.5, 0.5, 0.5]]}}, "values": {"volume_Å3_per_atom": 16.81, "density_g_per_cm3": 5.36, "formation_energy_eV_per_atom": -0.311, "band_gap_eV": 0.0, "magnetic_order": "none"}, "measured": ["Measured at an unlisted temperature: a = 3.256 Å (Transactions of the Metallurgical Society of AIME 224, 1082, 1962; COD 1523972). The relaxed volume is 2.6% smaller."], "notes_on_the_results": {"notes": ["Relaxed ScCu: space group Pm-3m, 2 atoms in the primitive cell, 16.81 Å³ per atom, 5.36 g/cm³", "Neighbours: Sc has 8 Cu at 2.79 Å and 6 Sc at 3.23 Å. Cu has 8 Sc at 2.79 Å and 6 Cu at 3.23 Å.", "Formation energy: −0.311 eV per atom, from hcp Sc (space group P6_3/mmc) and fcc Cu (space group Fm-3m).", "Magnetism: no moments. No lower state came from starting with parallel spins.", "Band gap (vdW-DF3-opt2): none, so it is a metal. The density of states at the Fermi level, averaged over about 0.1 eV, is 0.64 per eV per atom."]}, "run_times": {"this_calculation": ["VASP, vdW-DF3-opt2 single point, 3 runs (2 atoms, light settings): from 12 s (1,372 k-points) to 22 s (1,372 k-points, spin-polarised) on 16 vCPUs (AMD EPYC), summing to 52 s.", "The learned potential PET-OMat, finite-difference Hessian to precondition DFT's relaxation, 2 runs (2 atoms): 8 s each on 4 vCPUs (Intel Xeon).", "VASP, vdW-DF3-opt2 relaxation, 2 runs (2 atoms, 3 steps): 36 s (1,372 k-points) and 55 s (3,456 k-points) on 16 vCPUs.", "VASP, vdW-DF3-opt2 single point with band energies (2 atoms, 1,372 k-points, bands at 140 k-points): 26 s on 16 vCPUs (AMD EPYC).", "Together these used 46 vCPU-minutes."]}}